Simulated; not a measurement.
{"formula": "Y5Nb2O12", "space_group": "C2/m", "property": "dielectric response", "method": {"name": "r²SCAN finite displacements for the vibrations and the Born charges, by forces and Berry phases, and HSE06 perturbation theory for the electronic permittivity, at 0 K, in its magnetic order and averaged over that order's domains", "program": "dft", "known_error": "In our tests of this method on magnetic insulators in which HSE06 gave a value, most of them with a U, the electronic permittivity was typically 5% from the measured one (12 crystals, whose mean errors reached 10%), and the static one typically 7% (15, many measured at room temperature, whose mean errors reached 21%), but no tested crystal had a moment on a 4d or 5d metal."}, "notes": ["Perturbation theory here doesn't take r²SCAN with spin, so the electronic permittivity is HSE06's, on the same structure.", "The indices and the reflectance, at normal incidence, hold well below the gap and above the vibrations, and the polarisability is by Clausius and Mossotti's relation. A single permittivity is a mean over directions, and the single index and the reflectance follow from the mean electronic permittivity. The principal indices are listed lowest first, and the birefringence is their spread.", "Tensors have x along a and y in the plane of a and b, and a Born tensor is that of the atom at its site's listed position, with a row for each direction of the field. An element's sites are numbered in the structure's order.", "The listed frequencies are harmonic, at Γ and transverse, with each degenerate set given once. Stability away from Γ wasn't calculated.", "The remaining notes are on the crystal's structure and ground state.", "r²SCAN can choose the wrong magnetic order, or give one to a crystal that really has none."], "caution": "Some of these results are doubtful; see the notes after them.", "structure": {"cell": {"a": 12.321, "b": 5.88, "c": 7.391, "beta": 107.57}, "sites": [["Y", "2a", 0, 0, 0], ["Y", "4i", 0.3021, 0, 0.1372], ["Y", "4i", 0.3095, 0, 0.6753], ["Nb", "4h", 0, 0.2368, 0.5], ["O", "4i", 0.0008, 0, 0.3043], ["O", "4i", 0.4993, 0, 0.6903], ["O", "8j", 0.1541, 0.2509, 0.074], ["O", "8j", 0.1652, 0.2652, 0.5846]], "relaxed_in": "r²SCAN", "starting_structure": "a calculated one from the Alexandria database"}, "values": {"static_permittivity": 17.3, "electronic_permittivity": 4.74, "ionic_permittivity": 12.6, "refractive_index": 2.18, "principal_refractive_indices": [1.945, 2.024, 2.516], "birefringence": 0.571, "reflectance_below_the_gap": 0.137, "electronic_polarisability_Å3_per_formula_unit": 33.8, "static_permittivity_tensor": [[16.6, 0, 1.3], [0, 22.2, 0], [1.3, 0, 13.3]], "electronic_permittivity_tensor": [[4.07, 0, 0.09], [0, 6.33, 0], [0.09, 0, 3.81]], "born_charges_e": [{"site": "Y1", "mean": 4.27, "tensor": [[4.63, 0, -0.04], [0, 3.49, 0], [-0.04, 0, 4.68]]}, {"site": "Y2", "mean": 3.62, "tensor": [[3.17, 0, 0.47], [0, 3.86, 0], [0.12, 0, 3.83]]}, {"site": "Y3", "mean": 3.9, "tensor": [[4.32, 0, -0.39], [0, 3.74, 0], [-0.21, 0, 3.65]]}, {"site": "Nb", "mean": 4.97, "tensor": [[5.78, 0, 0.69], [0, 5.55, 0], [0.9, 0, 3.59]]}, {"site": "O1", "mean": -1.74, "tensor": [[-1.3, 0, 0.6], [0, -0.94, 0], [0.58, 0, -2.97]]}, {"site": "O2", "mean": -2.93, "tensor": [[-2.4, 0, -0.01], [0, -4.49, 0], [-0.06, 0, -1.91]]}, {"site": "O3", "mean": -2.47, "tensor": [[-2.37, -0.12, -0.09], [-0.22, -2.71, -0.14], [0.06, -0.1, -2.33]]}, {"site": "O4", "mean": -2.51, "tensor": [[-3.57, 0.16, -0.58], [-0.45, -2.02, -0.14], [-0.71, 0.05, -1.94]]}], "infrared_active_frequencies_cm-1": [97, 114, 150, 152, 168, 182, 188, 227, 253, 257, 285, 290, 299, 309, 324, 341, 351, 377, 387, 425, 456, 468, 492, 556, 600, 651, 662], "permittivity_that_each_adds": [0.02, 0.11, 0.49, 0.46, 0.22, 0.35, 0.13, 0.95, 1.22, 2.04, 1.01, 0.59, 0.1, 0.75, 0.77, 0.84, 0.09, 0.85, 0.16, 0.31, 0.33, 0.09, 0.11, 0.07, 0.27, 0.05, 0.2], "other_optical_frequencies_cm-1": [117, 136, 152, 176, 187, 191, 200, 247, 247, 267, 289, 304, 333, 354, 374, 376, 398, 417, 442, 459, 465, 488, 511, 529, 591, 685, 759], "highest_polar_longitudinal_frequency_cm-1": 759}, "ground_state": {"method": "r²SCAN", "program": "dft", "energy_above_hull_meV_per_atom": 17, "magnetic_order": "antiferromagnetic"}, "notes_on_the_results": {"notes": ["Of the 12.6 that the ions add to the mean permittivity, 2.04 comes from the vibration at 257 cm⁻¹ (kinetic energy 81% O and 14% Y), 1.22 from that at 253 cm⁻¹ (65% Y, 21% O and 15% Nb) and 1.01 from that at 285 cm⁻¹ (93% O). The lowest vibration that adds 0.1 or more is at 114 cm⁻¹ (71% Y and 22% Nb), and adds 0.11. The polar vibrations' mean frequency, weighted by what each adds and taken over inverse squares, is 252 cm⁻¹.", "The lowest optical vibration's kinetic energy is 56% Nb, 33% Y and 11% O, and the highest one's 100% O.", "Where the gap without exact exchange is narrow or closed, as it is here, HSE06's electronic permittivity can be far off.", "The structure's symmetry forbids piezoelectricity.", "For comparison, the crystal was relaxed again and calculated wholly in PBEsol, with a U of 3.5 eV on Nb. Its volume there is 1.4% smaller. That gives a mean electronic permittivity of 5.55 and a static one of 18.6, with the lowest vibration at 96 cm⁻¹. That relaxation, and any run in PBEsol with phonons or Berry phases, count in this record's times, but not in its values.", "The remaining notes are on the crystal's structure and ground state.", "Where a spin is spread over several atoms, as here, the gap in r²SCAN was typically about half of HSE06's in our tests."]}, "run_times": {"this_property": ["r²SCAN finite-difference Γ-point phonons with their ground state (38 atoms, 60 k-points, spin-polarised): 97 min on 16 vCPUs (AMD EPYC).", "r²SCAN single point with Berry-phase polarisation, 58 runs (38 atoms, 120 k-points, spin-polarised): 6.7 to 14 min each on 16 vCPUs (AMD EPYC), summing to 8.1 h.", "HSE06 single point (38 atoms, 18 k-points, spin-polarised): 26 min on 16 vCPUs (AMD EPYC).", "HSE06 DFPT permittivity and Born charges with their ground state (38 atoms, 18 k-points, spin-polarised): 63 min on 32 vCPUs (AMD EPYC).", "PBEsol+U single point, 2 runs (38 atoms, spin-polarised): 15 s (24 k-points) and 27 s (80 k-points) on 16 vCPUs (AMD EPYC).", "PBEsol+U relaxation (38 atoms, 24 k-points, spin-polarised, 8 steps): 2.3 min on 16 vCPUs (AMD EPYC).", "PBEsol+U single point with band energies, 3 runs (38 atoms, 80 k-points, spin-polarised): from 30 s (bands at 15 k-points) to 97 s (bands at 107 k-points) on 16 vCPUs (AMD EPYC), summing to 3.3 min.", "PBEsol+U DFPT Γ-point phonons, permittivity and Born charges with their ground state (38 atoms, 60 k-points, 96-point k-mesh for the field's response in a reduced basis, spin-polarised): 1.7 h on 32 vCPUs (AMD EPYC).", "Together these used 252 vCPU-hours."]}}